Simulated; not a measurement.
{"formula": "RbScSnTe3", "space_group": "P2_1/m", "property": "relaxed structure and formation energy", "method": {"name": "r²SCAN+rVV10", "program": "dft"}, "notes": ["A learned potential took the relaxation's first steps, and DFT finished it. No distortion of lower symmetry was looked for, except any that an order of spins or orbitals brings, so the crystal may be unstable against one.", "The values with spin–orbit coupling rest on a further run, with no atom moved. All the others leave it out.", "The hull is built from a list of measured and predicted phases of these elements, in the same method. Most of those were relaxed by a learned potential and then loosely by DFT, which in a few left the potential's cell as it was.", "In our tests the cohesive energies of 22 transition metals missed by 0.4 eV per atom on average, and a compound carries its elements' errors in proportion.", "A label such as Te1 counts that element's sites, in the structure's order.", "Our list of phases has no other structure of this formula, so none was compared.", "Without spin–orbit coupling, a narrow gap in r²SCAN+rVV10 of a compound of Sb, Te, Hg or Tl can be too wide as well as too narrow."], "values": {"formation_energy_eV_per_atom": -1.069, "energy_above_hull_meV_per_atom": 9, "cohesive_energy_eV_per_atom": 3.74, "band_gap_eV": 1.03, "gap_is_direct": false, "least_direct_gap_eV": 1.08, "density_g_per_cm3": 4.88, "volume_Å3_per_atom": 35.81, "magnetic_order": "none", "formation_energy_with_spin_orbit_eV_per_atom": -1.06, "band_gap_with_spin_orbit_eV": 0.96, "least_direct_gap_with_spin_orbit_eV": 0.99, "dimensions_of_bonding": 3, "is_polar": false, "nearest_neighbours_Å": {"Sn–Te": 2.82, "Sc–Te": 2.89, "Rb–Te": 3.6}, "neighbours": {"Rb": "7 Te at 3.60 to 4.00 Å and 1 Sn at 3.67 Å", "Sc": "6 Te (1 at 2.89, 2 at 2.93 and 3 at 3.00 Å) [ScTe₆ octahedron, angles 87 to 94°]", "Sn": "3 Te (1 at 2.82 and 2 at 2.94 Å), 2 Sn at 3.17 Å and 1 Rb at 3.67 Å", "Te1": "1 Sn at 2.82 Å, 2 Sc at 3.00 Å and 2 Rb at 3.76 Å", "Te2": "3 Sc (1 at 2.89 and 2 at 2.93 Å) and 2 Rb at 3.60 Å", "Te3": "2 Sn at 2.94 Å, 1 Sc at 3.00 Å and 3 Rb (1 at 3.83 and 2 at 4.00 Å)"}, "shortest_distances_of_other_pairs_Å": {"Sc–Sn": 3.95}, "lowest_mixture_of_other_formulas": [{"formula": "RbScTe2", "space_group": "R-3m", "share_of_atoms": 0.667, "formation_energy_eV_per_atom": -1.474, "structure_is_by_analogy": true}, {"formula": "SnTe", "space_group": "Fm-3m", "share_of_atoms": 0.333, "formation_energy_eV_per_atom": -0.283, "structure_is_from": "the Materials Project"}], "energy_above_that_mixture_meV_per_atom": 9}, "structure": {"cell": {"a": 9.347, "b": 4.293, "c": 11.381, "beta": 109.79}, "sites": [["Rb", "2e", 0.2143, 0.25, 0.2622], ["Sc", "2e", 0.6292, 0.25, 0.1538], ["Sn", "2e", 0.1302, 0.25, 0.5544], ["Te", "2e", 0.1347, 0.25, 0.8038], ["Te", "2e", 0.5957, 0.25, 0.8921], ["Te", "2e", 0.6463, 0.25, 0.4222]], "relaxed_in": "r²SCAN+rVV10", "before_relaxation": {"source": "a calculated one from the Alexandria database", "space_group": "P2_1/m", "cell": {"a": 9.497, "b": 4.335, "c": 11.647, "beta": 110.02}, "sites": [["Rb", "2e", 0.2144, 0.25, 0.2598], ["Sc", "2e", 0.6288, 0.25, 0.1516], ["Sn", "2e", 0.1321, 0.25, 0.5591], ["Te", "2e", 0.1376, 0.25, 0.8062], ["Te", "2e", 0.5936, 0.25, 0.8936], ["Te", "2e", 0.6457, 0.25, 0.4147]]}}, "notes_on_the_results": {"notes": ["Through its 6 Te, Sc shares edges with 4 Sc and 2 Sn. Through its 3 Te, Sn shares edges with 2 Sc, and corners with 2 Sn (Sn–Te–Sn 94°). That count leaves out Rb.", "The formation energy is relative to bcc Rb, hcp Sc (ferromagnetic in r²SCAN+rVV10, unlike the real metal; the moments lower that metal by about 40 meV per Sc atom), grey Sn and trigonal Te.", "The relaxed crystal is itself among the listed phases, one from Alexandria.", "No moments survive from a start with parallel spins.", "The band gap is indirect, from the zone-boundary point k = (0.5, 0, −0.5) to Γ. The least direct gap lies at a point near k = (0.06, 0, −0.13). Here k is in the reciprocal axes of the conventional cell."], "on_the_method": {"known_error": "On compounds with a large volume per atom in our tests, it missed measured formation enthalpies by 0.06 eV per atom and volumes by 1.7% on average. Its competing phases and elements may have used any of our builds. Put on one zero, their energies agreed within 0.13 meV per atom in nine of ten, but about one magnetic run in fifty ended in another state."}}, "run_times": {"relaxation_and_ground_state": ["The learned potential PET-MAD, first guess at the structure, which DFT may not use (12 atoms): 10 s on 4 vCPUs (AMD EPYC).", "r²SCAN+rVV10 single point, 2 runs (12 atoms): 15 s (18 k-points) and 34 s (30 k-points, spin-polarised) on 4 vCPUs (Intel Xeon).", "r²SCAN+rVV10 relaxation, 2 runs (12 atoms): 13 s (96 k-points, 2 steps) and 14 s (30 k-points, 9 steps) on 16 vCPUs (Intel Xeon).", "r²SCAN+rVV10 single point with band energies, 2 runs (12 atoms, 30 k-points): 9 s (bands at 22 k-points) and 15 s (bands at 72 k-points) on 16 vCPUs (Intel Xeon).", "r²SCAN+rVV10 single point with band energies (12 atoms, 30 k-points, bands at 11 k-points): 24 s on 4 vCPUs (Intel Xeon).", "r²SCAN+rVV10+SOC single point with band energies (12 atoms, 18 k-points, bands at 14 k-points): 15 s on 16 vCPUs (Intel Xeon).", "Together these used 23 vCPU-minutes."]}}